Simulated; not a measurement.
{"formula": "Li2B4O7", "space_group": "I4_1cd", "property": "Seebeck coefficient against doping and temperature", "of": {"carriers": "electrons"}, "method": {"name": "Boltzmann equation at a constant relaxation time, on HSE06's bands with spin–orbit coupling, as our own script fitted them to its levels and r²SCAN's", "program": "The DFT code and BoltzTraP2 26.3.1", "known_error": "In our only tests with gaps over 1 eV in r²SCAN, on three oxides and TiCoSb, whose gaps reach 2.2 eV, it fell short of all 14 measured coefficients, typically by a third."}, "notes": ["BoltzTraP2 interpolated the bands from 37 k-points that symmetry leaves distinct, and misses further points near the edges by about 2 meV.", "Each mass is that of one parabolic band with as many electrons and the same conductivity or Seebeck coefficient.", "The values without an axis are for grains of all orientations side by side.", "While one sign of carrier conducts, the coefficient depends on how the relaxation time changes with energy, and not on its length. The second set of values has scattering in proportion to the density of states, which in doped crystals missed measurements by more, nearly always falling short, and sometimes had the wrong sign.", "The highest power factor is sought among the dopings of 10¹⁷ to 10²¹ per cm³ that give the coefficient the carriers' own sign, and leave the Fermi level within 0.5 eV of the gap.", "Doping only moves the Fermi level in the static crystal's bands, which is crude at 10²¹ per cm³. Phonon drag and polarons are left out, and whether the crystal can be so doped or so heated isn't calculated.", "The remaining notes are on the crystal's structure and ground state.", "The gap in r²SCAN is typically 20 to 30% too narrow, by our tests."], "caution": "The crystal's structure or ground state is in some doubt; see the notes after the results.", "values": {"net_doping_per_cm3": [1e+18, 1e+19, 1e+20, 1e+21], "seebeck_coefficient_microvolt_per_K": {"300 K": [-443, -250, -90, -23], "600 K": [-533, -337, -154, -42], "900 K": [-587, -390, -201, -55]}, "seebeck_coefficient_with_scattering_by_density_of_states_microvolt_per_K": {"300 K": [-393, -204, -61, -14], "600 K": [-484, -288, -113, -22], "900 K": [-536, -339, -154, -26]}, "seebeck_coefficient_by_axis_microvolt_per_K": {"a": {"300 K": [-443, -250, -89, -23], "600 K": [-533, -336, -154, -43], "900 K": [-587, -389, -201, -56]}, "c": {"300 K": [-443, -250, -90, -23], "600 K": [-534, -337, -155, -41], "900 K": [-588, -391, -202, -54]}}, "conductivity_over_relaxation_time_1e18_per_ohm_m_s": {"300 K": [0.041, 0.41, 4.0, 35], "600 K": [0.04, 0.4, 3.9, 34], "900 K": [0.039, 0.38, 3.8, 33]}, "conductivity_over_relaxation_time_by_axis_1e18_per_ohm_m_s": {"a": {"300 K": [0.037, 0.37, 3.6, 31], "600 K": [0.036, 0.36, 3.5, 31], "900 K": [0.035, 0.35, 3.4, 29]}, "c": {"300 K": [0.049, 0.49, 4.8, 43], "600 K": [0.048, 0.47, 4.6, 42], "900 K": [0.046, 0.46, 4.5, 40]}}, "fermi_level_above_the_conduction_band_bottom_eV": {"300 K": [-0.07, 0.0, 0.11, 0.48], "600 K": [-0.19, -0.07, 0.09, 0.48], "900 K": [-0.34, -0.15, 0.05, 0.46]}, "conductivity_mass_in_electron_masses": {"300 K": [0.68, 0.69, 0.7, 0.8], "600 K": [0.71, 0.71, 0.72, 0.82], "900 K": [0.73, 0.73, 0.75, 0.86]}, "seebeck_mass_in_electron_masses": {"300 K": [0.68, 0.68, 0.68, 0.77], "600 K": [0.68, 0.68, 0.69, 0.7], "900 K": [0.69, 0.69, 0.7, 0.62]}, "highest_power_factor_over_relaxation_time_1e10_W_per_m_K2_s": {"300 K": 3.5, "600 K": 9.4, "900 K": 17}, "doping_at_that_power_factor_per_cm3": {"300 K": 5e+19, "600 K": 1e+20, "900 K": 3e+20}, "seebeck_coefficient_at_that_power_factor_microvolt_per_K": {"300 K": -130, "600 K": -136, "900 K": -132}, "gap_of_these_bands_eV": 7.76}, "structure": {"cell": {"a": 9.443, "c": 10.471}, "sites": [["Li", "16b", 0.1569, 0.1727, 0], ["B", "16b", 0.0521, 0.1128, 0.7409], ["B", "16b", 0.0853, 0.3317, 0.6093], ["O", "8a", 0, 0, 0.1613], ["O", "16b", 0.058, 0.3438, 0.089], ["O", "16b", 0.0689, 0.1778, 0.3134], ["O", "16b", 0.1362, 0.2193, 0.6753]], "relaxed_in": "r²SCAN", "starting_structure": "a measured one from the Crystallography Open Database"}, "ground_state": {"method": "r²SCAN", "program": "dft", "energy_above_hull_meV_per_atom": 1, "magnetic_order": "none"}, "notes_on_the_results": {"notes": ["The bands are r²SCAN's, corrected by a fit to HSE06's own levels at 34 k-points. Near the edges the fit misses a point that is left out of it by about 1 meV, on average.", "The bands have a gap of 7.76 eV, against a gap of 6.58 eV in r²SCAN with spin–orbit coupling.", "Within 0.3 eV of their bottom, the conduction bands have minima at Γ (one valley).", "The remaining notes are on the crystal's structure and ground state.", "Learned potentials relaxed some other structures of this formula and put them higher, and DFT didn't calculate them, so one may still be lower."]}, "run_times": {"this_property": ["r²SCAN+SOC single point with band energies, 4 runs (52 atoms, 3×3×3 k-mesh): from 21 s (bands at 4 k-points) to 2.6 min (bands at 56 k-points) on 16 vCPUs, summing to 4.0 min.", "Gaussian-process model of a hybrid's correction to the bands, 3 runs: 1 to 2 s each on 4 vCPUs (AMD EPYC), summing to 4 s.", "HSE06+SOC single point with band energies, 5 runs (52 atoms, 2×2×2 k-mesh, bands at 6 k-points, light settings): 3.5 to 7.6 min each on 32 vCPUs (Intel Xeon), summing to 24 min.", "BoltzTraP2, band interpolation and Boltzmann transport (52 atoms, 36 bands, 37 irreducible k-points): 8 s on 4 vCPUs (AMD EPYC).", "BoltzTraP2, band interpolation and search for valleys (52 atoms, 36 bands, 37 irreducible k-points): 3 s on 4 vCPUs (AMD EPYC).", "Together these used 14 vCPU-hours."]}}